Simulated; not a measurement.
{"formula": "DyPS4", "space_group": "I4_1/acd", "property": "lattice thermal conductivity", "of": {"temperature_K": 300}, "method": {"name": "the phonons' Boltzmann equation with three-phonon, four-phonon and isotope scattering, and wave-like tunnelling between branches, on forces from r²SCAN", "program": "Our DFT code, phono3py 4.13 and FourPhonon 1.3, with our own scripts for the force constants", "known_error": "In our test of r²SCAN near 300 K on 44 crystals that are bonded in three dimensions, it lay typically 13% above single crystals' measured values and 50% above polycrystals', and one in ten was off by a factor of 2."}, "notes": ["The conductivity is a mean over directions, for the perfect lattice as it is at 0 K, whether or not that survives to this temperature.", "The force constants were fitted to the forces in 30 randomly displaced supercells, with Born charges found by perturbation theory in our DFT code with r²SCAN.", "The strongest bonds set the cubic forces' share, which says little of a loosely held atom.", "The carriers' medians are weighted by the heat that each mode carries, and that of the free path needn't be the product of the other two. These medians follow whichever modes still carry the heat, so more scattering can raise them.", "Branches are counted from the lowest at each wavevector.", "The phonons' mesh has 150 wavevectors, and a listed mode's share of the heat is that of all its equivalent wavevectors together. The modes nearest Γ also stand for the longer waves that the mesh misses, so their shares, and those of the lowest frequencies, depend on the mesh.", "Tunnelling between branches is in the conductivity, and is left out of the shares of the heat and of the medians.", "The 4f levels of Dy, which scatter phonons and hold heat in a real crystal, are left out.", "An element's sites are numbered in the order in which the structure lists them.", "Wavevectors q are in the reciprocal axes of the conventional cell.", "Our tests of these vibrations against measurement had no crystal with a partly filled 4f shell in the core.", "The remaining notes are on the crystal's structure and ground state.", "Dy is calculated as trivalent, with its 4f electrons held in the core, so their moment and levels are left out. Its PAW file is pslibrary's, regenerated with an added f projector that was set by agreement with VASP.", "The gap in r²SCAN is usually too narrow, but the 4f levels that are left out, above all Pr's and Tb's, can really lie inside a wide gap, and make the real one narrower still."], "values": {"conductivity_W_per_m_K": 1.5, "conductivity_by_axis_W_per_m_K": {"a": 1.5, "b": 1.5, "c": 1.6}, "isotopically_pure_conductivity_W_per_m_K": 1.5, "conductivity_in_100_nm_grains_W_per_m_K": 1.0, "conductivity_by_axis_within_one_100_nm_grain_W_per_m_K": {"a": 0.97, "b": 0.97, "c": 1.1}, "frequency_below_which_heat_is_carried_in_100_nm_grains_cm-1": {"50%": 37, "90%": 93}, "percent_of_heat_by_the_lowest_three_branches_in_100_nm_grains": 71, "lattice_thermal_diffusivity_mm2_per_s": 0.97, "isochoric_heat_capacity_MJ_per_m3_K": 1.56, "heat_carriers": {"median_free_path_nm": 61, "median_speed_km_per_s": 2.4, "median_lifetime_ps": 19, "percent_of_heat_capacity_that_carries_half_the_heat": 0.25}, "frequency_below_which_heat_is_carried_cm-1": {"50%": 30, "90%": 60}, "percent_of_heat_by_frequency_cm-1": {"0 to 20": 22, "20 to 40": 52, "40 to 60": 16, "60 to 80": 3, "80 to 100": 2, "100 to 120": 1, "over 120": 4}, "percent_of_heat_by_branch": {"1": 29, "2": 24, "3": 28, "4": 3, "5": 2, "6": 1, "7 to 144": 13}, "modes_that_carry_the_most_heat": [{"branch": 1, "at": "q = (1/5, 0, 0)", "equivalent_wavevectors": 4, "frequency_cm-1": 16, "speed_km_per_s": 2.4, "lifetime_ps": 110, "percent_of_heat": 9.8}, {"branch": 3, "at": "q = (1/5, 0, 1/3)", "equivalent_wavevectors": 8, "frequency_cm-1": 38, "speed_km_per_s": 4.0, "lifetime_ps": 16, "percent_of_heat": 6.5}, {"branch": 3, "at": "q = (1/5, 0, 0)", "equivalent_wavevectors": 4, "frequency_cm-1": 26, "speed_km_per_s": 4.0, "lifetime_ps": 25, "percent_of_heat": 6.0}, {"branch": 2, "at": "q = (1/5, 0, 0)", "equivalent_wavevectors": 4, "frequency_cm-1": 16, "speed_km_per_s": 2.6, "lifetime_ps": 54, "percent_of_heat": 5.5}, {"branch": 3, "at": "q = (1/5, 1/5, 0)", "equivalent_wavevectors": 4, "frequency_cm-1": 37, "speed_km_per_s": 3.8, "lifetime_ps": 28, "percent_of_heat": 5.3}, {"branch": 1, "at": "q = (1/5, 0, 1/3)", "equivalent_wavevectors": 8, "frequency_cm-1": 21, "speed_km_per_s": 2.3, "lifetime_ps": 38, "percent_of_heat": 5.2}, {"branch": 3, "at": "q = (0, 0, 1/3)", "equivalent_wavevectors": 2, "frequency_cm-1": 29, "speed_km_per_s": 4.9, "lifetime_ps": 30, "percent_of_heat": 5.0}, {"branch": 2, "at": "q = (1/5, 0, 1/3)", "equivalent_wavevectors": 8, "frequency_cm-1": 22, "speed_km_per_s": 2.5, "lifetime_ps": 25, "percent_of_heat": 3.9}], "heat_capacity_weighted_anharmonic_linewidth_percent_of_frequency": 3.3, "cubic_forces_at_classical_thermal_displacements_percent_of_harmonic": 16, "four_phonon_percent_of_heat_carrying_phonons_scattering": 6, "tunnelling_percent_of_conductivity": 18}, "structure": {"origin_choice": 2, "cell": {"a": 10.723, "c": 19.05}, "sites": [["Dy", "8a", 0, 0.25, 0.375], ["Dy", "8b", 0, 0.25, 0.125], ["P", "16e", 0.0376, 0, 0.25], ["S", "32g", 0.0661, 0.0042, 0.8394], ["S", "32g", 0.0878, 0.1134, 0.0033]], "relaxed_in": "r²SCAN", "starting_structure": "a measured one from the Crystallography Open Database"}, "ground_state": {"method": "r²SCAN", "program": "our DFT code", "energy_above_hull_meV_per_atom": 0, "magnetic_order_without_4f_moments": "none"}, "notes_on_the_results": {"notes": ["The conductivity would be 6% higher without four-phonon scattering, and 1% higher in the relaxation-time approximation.", "Our own correction for the longest sound waves, which phono3py's mesh samples poorly, gives 19% of the conductivity.", "The grains' walls are taken to scatter every phonon. The conductivity in grains includes 0.27 W/(m K) of tunnelling, which was calculated again with the walls' scattering added to the modes' widths. The values by axis within one grain include tunnelling.", "Tunnelling isn't calculated again for the mean values without four-phonon scattering and with one isotope of each element, but is held at 0.27 W/(m K).", "By the fitted force constants, the lowest optical mode at Γ is 53 cm⁻¹, moving the atoms mostly perpendicular to c, with 74% of its kinetic energy on Dy (50% on Dy2 and 25% on Dy1) and 21% on S (11% on S2); and the lowest mode of the waves that double the cell, at the zone-boundary point q = (0, 0, 1), is 34 cm⁻¹, moving the atoms mostly perpendicular to c, with 61% of its kinetic energy on Dy (31% on Dy2 and 30% on Dy1) and 34% on S (21% on S2 and 12% on S1). Under 40 cm⁻¹ the fit can be off by tens of cm⁻¹, and can hide a weak instability. A mode can be low because its atoms are heavy, so these shares needn't show which atom is held most loosely.", "A separate calculation of its harmonic spectrum, by frozen waves, found no imaginary mode at its own wavevectors."]}, "run_times": {"this_property": ["Drawing of randomly displaced supercells: 3 s on 4 vCPUs (AMD EPYC).", "Our DFT code, r²SCAN single point, 34 runs: from 19 s (144 atoms, 2 k-points) to 1.9 min (240 atoms, 4 k-points) on 16 vCPUs (AMD EPYC), summing to 31 min.", "Our DFT code, r²SCAN DFPT permittivity and Born charges with their ground state (48 atoms, 16 k-points, 16-point k-mesh for the field's response in a reduced basis): 7.7 min on 16 vCPUs (AMD EPYC).", "phono3py and FourPhonon, phonon Boltzmann transport with three-phonon scattering and randomly sampled four-phonon processes, after a fit of force constants to given forces (48 atoms, 150 three-phonon q-points): 12 min on 16 vCPUs (AMD EPYC).", "Together these used 14 vCPU-hours."]}}